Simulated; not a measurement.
{"formula": "GaCr(BO3)2", "space_group": "R-3", "property": "relaxed structure and formation energy", "method": {"name": "r²SCAN+U (U = 1 eV on Cr)", "program": "dft", "known_error": "On oxides and halides with a U in our tests, it missed measured formation enthalpies by 0.03 eV per atom and volumes by 1% on average. Its competing phases and elements may have used one too. Put on one zero, their energies agreed within 0.13 meV per atom in nine of ten, but about one magnetic run in fifty ended in another state."}, "notes": ["A learned potential took the relaxation's first steps, and DFT finished it. No distortion of lower symmetry was looked for, except any that an order of spins or orbitals brings, so the crystal may be unstable against one.", "The hull is built from a list of measured and predicted phases of these elements, in the same method. Most of those were relaxed by a learned potential and then loosely by DFT, which in a few left the potential's cell as it was.", "The energies of the metals with a U, and of O₂, F₂ and Cl₂, each have a shift that is fitted to measured formation enthalpies.", "Our list of phases has no other structure of this formula, so none was compared.", "In our tests on oxides, the gap in r²SCAN with a U missed measured ones by 0.5 eV on average, and was about as often too wide as too narrow.", "r²SCAN+U can choose the wrong magnetic order, or give one to a crystal that really has none."], "values": {"formation_energy_eV_per_atom": -2.491, "energy_above_hull_meV_per_atom": 0, "band_gap_eV": 3.53, "gap_is_direct": false, "least_direct_gap_eV": 3.55, "density_g_per_cm3": 4.61, "volume_Å3_per_atom": 8.63, "magnetic_order": "ferromagnetic", "kind_of_order_is_decided_in_this_method": true, "net_moment_μB_per_formula_unit": 3.0, "dimensions_of_bonding": 3, "is_polar": false, "nearest_neighbours_Å": {"B–O": 1.38, "Ga–O": 1.99, "Cr–O": 2.01}, "neighbours": {"Ga": "6 O at 1.99 Å [GaO₆ octahedron]", "Cr": "6 O at 2.01 Å [CrO₆ octahedron]", "B": "3 O at 1.38 Å", "O": "1 B at 1.38 Å, 1 Ga at 1.99 Å and 1 Cr at 2.01 Å"}, "shortest_distances_of_other_pairs_Å": {"Ga–Cr": 3.55}, "lowest_mixture_of_other_formulas": [{"formula": "CrBO3", "space_group": "R-3c", "share_of_atoms": 0.5, "formation_energy_eV_per_atom": -2.55, "structure_is_from": "the Materials Project"}, {"formula": "GaBO3", "space_group": "R-3c", "share_of_atoms": 0.5, "formation_energy_eV_per_atom": -2.432, "structure_is_from": "the Materials Project"}], "energy_above_that_mixture_meV_per_atom": 0}, "structure": {"cell": {"a": 4.579, "c": 14.253}, "sites": [["Ga", "3a", 0, 0, 0], ["Cr", "3b", 0, 0, 0.5], ["B", "6c", 0, 0, 0.2505], ["O", "18f", 0.0011, 0.3011, 0.7495]], "relaxed_in": "r²SCAN+U (U = 1 eV on Cr)", "before_relaxation": {"source": "a calculated one from the Alexandria database", "space_group": "R-3", "cell": {"a": 4.639, "c": 14.492}, "sites": [["Ga", "3a", 0, 0, 0], ["Cr", "3b", 0, 0, 0.5], ["B", "6c", 0, 0, 0.2509], ["O", "18f", 0.0016, 0.2995, 0.7493]]}}, "notes_on_the_results": {"notes": ["Through its 6 O, Ga shares corners with 6 Cr and 6 B. Through its 6 O, Cr shares corners with 6 Ga and 6 B. Through its 3 O, B shares corners with 3 Ga and 3 Cr.", "The formation energy is relative to α-Ga, Cr's fitted energy, α-rhombohedral B and O₂'s fitted energy.", "The relaxed crystal is itself among the listed phases, one from Alexandria.", "Occupations of the d shells' natural orbitals, out of 1 for each spin, with U = 1 eV on Cr: Cr, majority 0.99 × 2, 0.98, 0.29 × 2 and minority 0.23 × 2, 0.09, 0.06 × 2.", "The band gap is indirect, from a point near k = (0.3, 0.13, 0.72) to a point near k = (0.18, 0.22, 0.56). At their nearest, the two edges' k-points lie 0.19 Å⁻¹ apart. Both edges of the gap belong to the majority spin. The least direct gap within one spin lies at a point near k = (0.19, 0.22, 0.81). Here k is in the reciprocal axes of the conventional cell."]}, "run_times": {"relaxation_and_ground_state": ["The learned potential PET-OMat, first guess at the structure, which DFT may not use (10 atoms): 12 s on 4 vCPUs (AMD EPYC).", "r²SCAN+U single point, 7 runs (spin-polarised): from 4 s (10 atoms, 81 k-points, light settings) to 14 s (10 atoms, 448 k-points) on 4 vCPUs (AMD EPYC), summing to 51 s.", "r²SCAN+U single point, 6 runs (spin-polarised): from 7 s (20 atoms, 64 k-points, light settings) to 32 s (40 atoms, 128 k-points) on 16 vCPUs (AMD EPYC), summing to 81 s.", "r²SCAN+U relaxation (10 atoms, 100 k-points, spin-polarised, 6 steps): 11 s on 4 vCPUs (AMD EPYC).", "r²SCAN+U single point (10 atoms, 81 k-points, light settings): 3 s on 4 vCPUs (AMD EPYC).", "r²SCAN+U single point with band energies, 3 runs (10 atoms, 8×8×8 k-mesh, spin-polarised): from 7 s (bands at 38 k-points) to 10 s (bands at 139 k-points) on 16 vCPUs (AMD EPYC), summing to 25 s.", "Together these used 33 vCPU-minutes."]}}